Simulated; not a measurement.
{"formula": "Cs3Sb2Cl9", "space_group": "P-3m1", "property": "relaxed structure and ground state", "method": {"name": "HSEsol", "program": "dft", "in_general": "The crystal is relaxed with density functional theory in a plane-wave PAW code, using HSEsol, a hybrid of PBEsol with a quarter of exact exchange at short range, with spin. DFT starts from a learned potential's guess (PET-MAD or PET-OMat) where that lies near the starting structure, and from the starting structure too where the guess goes far. A few collinear magnetic orders are tried wherever a moment survives, and the relaxation keeps the starting symmetry unless such an order lowers it. All this is at 0 K, for perfectly ordered crystals, without zero-point energy, spin–orbit coupling, a Hubbard U or long-range dispersion forces. Here r²SCAN relaxes each crystal first and searches its magnetic orders. HSEsol then relaxes it again on a coarser k-mesh, and its energy is corrected to the usual mesh by the change that r²SCAN shows between the two. In HSE06, where we tested it, that leaves an error of about 2 meV per atom in an insulator, and up to 20 in a metal. Where both functionals give a crystal no moments and a gap of over 0.15 eV, and r²SCAN shows that the coarser mesh displaces its structure, that is corrected in the same way.", "caveats": ["HSEsol keeps HSE06's screening length, which HSE06's authors chose partly by its agreement with 13 solids' measured band gaps, and this crystal may have been among them."]}, "structure": {"cell": {"a": 7.602, "c": 9.227}, "sites": [["Cs", "1a", 0, 0, 0], ["Cs", "2d", "1/3", "2/3", 0.3308], ["Sb", "2d", "1/3", "2/3", 0.8136], ["Cl", "3e", 0.5, 0, 0], ["Cl", "6i", 0.1767, 0.8233, 0.6638]], "relaxed_in": "HSEsol", "starting_structure": "a measured one from the Crystallography Open Database", "before_relaxation": {"space_group": "P321", "cell": {"a": 7.633, "c": 9.345}, "sites": [["Cs", "1a", 0, 0, 0], ["Cs", "2d", "1/3", "2/3", 0.3241], ["Sb", "2d", "1/3", "2/3", 0.8139], ["Cl", "3e", 0.4706, 0, 0], ["Cl", "6g", 0.1517, 0.7947, 0.6781]]}}, "values": {"volume_Å3_per_atom": 32.99, "density_g_per_cm3": 3.46, "formation_energy_eV_per_atom": -1.525, "band_gap_eV": 2.83, "least_direct_gap_eV": 3.0, "magnetic_order": "none"}, "measured": ["Measured at an unlisted temperature, in space group P321: a = 7.633 Å and c = 9.345 Å (Zeitschrift für Kristallographie 134, 142, 1971; COD 8104220). The relaxed volume is 2.1% smaller. The relaxed crystal is more symmetric than the measured one: its cell's shape differs by strains of up to 0.6%, and its atoms are displaced by up to 0.25 Å."], "notes_on_the_results": {"notes": ["Relaxed Cs₃Sb₂Cl₉: space group P-3m1, 14 atoms in the primitive cell, 32.99 Å³ per atom, 3.46 g/cm³", "The crystal began in space group P321 with 14 atoms in the primitive cell, and ended within 0.03 Å of this higher symmetry.", "Neighbours: Cs1 has 12 Cl (6 at 3.80 and 6 at 3.88 Å) [CsCl₁₂ cuboctahedron]. Cs2 has 12 Cl (3 at 3.70, 3 at 3.76 and 6 at 3.80 Å) [CsCl₁₂ cuboctahedron]. Sb has 6 Cl (3 at 2.48 and 3 at 2.79 Å). Cl1 has 2 Sb at 2.79 Å (180° apart) and 4 Cs (2 at 3.76 and 2 at 3.80 Å). Cl2 has 1 Sb at 2.48 Å and 4 Cs (1 at 3.70, 2 at 3.80 and 1 at 3.88 Å).", "DFT ends in this structure both from the starting structure and from a learned potential's guess. Those two relaxations were in r²SCAN, from whose result HSEsol went on.", "Formation energy: −1.525 eV per atom, from bcc Cs (space group Im-3m), rhombohedral Sb (space group R-3m) and Cl₂ molecules.", "Magnetism: no moments.", "r²SCAN had relaxed the crystal to 33.85 Å³ per atom.", "The first relaxation, in r²SCAN, raised the starting structure's symmetry, so HSEsol began with the higher symmetry.", "Band gap (HSEsol): 2.83 eV, indirect, from Γ to A. The least direct gap is 3.00 eV, at Γ. On this structure r²SCAN's gap is 2.45 eV, and its least direct gap is 2.61 eV."]}, "run_times": {"this_calculation": ["r²SCAN single point, 4 runs (14 atoms): from 6 s (18 k-points) to 22 s (18 k-points, spin-polarised) on 4 vCPUs (AMD EPYC), summing to 63 s.", "r²SCAN relaxation, 2 runs (14 atoms, 18 k-points): 22 s (7 steps) and 29 s (8 steps) on 4 vCPUs (AMD EPYC).", "r²SCAN relaxation (14 atoms, 100 k-points, 2 steps): 9 s on 16 vCPUs (Intel Xeon).", "HSEsol relaxation (14 atoms, 18 k-points, 5 steps): 9.8 min on 16 vCPUs (Intel Xeon).", "r²SCAN single point with band energies, 2 runs (14 atoms, 18 k-points): 8 s (bands at 7 k-points) and 12 s (bands at 24 k-points) on 4 vCPUs (AMD EPYC).", "HSEsol single point (14 atoms, 18 k-points): 41 s on 16 vCPUs (AMD EPYC).", "Together these used 3.0 vCPU-hours."]}}